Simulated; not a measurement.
{"formula": "MgZn3Te4", "space_group": "I-42m", "property": "lattice thermal conductivity", "of": {"temperature_K": 300}, "method": {"name": "the phonons' Boltzmann equation with three-phonon, four-phonon and isotope scattering, and wave-like tunnelling between branches, on forces from r²SCAN+rVV10", "program": "The DFT code, phono3py 4.13 and FourPhonon 1.3, with our own scripts for the force constants", "known_error": "In our test of r²SCAN near 300 K on 44 crystals that are bonded in three dimensions, it lay typically 13% above single crystals' measured values and 50% above polycrystals', and one in ten was off by a factor of 2."}, "notes": ["Mg and Zn are ordered here on sites with like surroundings, over which a real sample may mix them at random. The conductivity is the ordered model's. Scattering by disorder is left out, so the disordered alloy's may be several times lower, above all where it mixes unlike masses.", "The conductivity is a mean over directions, for the perfect lattice as it is at 0 K, whether or not that survives to this temperature.", "The force constants were fitted to the forces in 140 randomly displaced supercells, with Born charges found by perturbation theory with r²SCAN.", "The strongest bonds set the cubic forces' share, which says little of a loosely held atom.", "The carriers' medians are weighted by the heat that each mode carries, and that of the free path needn't be the product of the other two. These medians follow whichever modes still carry the heat, so more scattering can raise them.", "Branches are counted from the lowest at each wavevector.", "The phonons' mesh has 1,210 wavevectors, and a listed mode's share of the heat is that of all its equivalent wavevectors together. The modes nearest Γ also stand for the longer waves that the mesh misses, so their shares, and those of the lowest frequencies, depend on the mesh. The four-phonon rates are sampled at random, so the lifetime and share of a mode that is scattered mostly that way can be far off.", "Tunnelling between branches is in the conductivity, and is left out of the shares of the heat and of the medians.", "The grains' walls are taken to scatter every phonon. The values by axis within one grain have the bulk crystal's tunnelling.", "An element's sites are numbered in the order in which the structure lists them.", "Wavevectors q are in the reciprocal axes of the conventional cell.", "The values leave out spin–orbit coupling.", "The remaining notes are on the crystal's structure and ground state.", "The gap in r²SCAN+rVV10 is typically 20 to 30% too narrow, by our tests.", "With spin–orbit coupling a gap in r²SCAN+rVV10 is usually too narrow, so it needn't be nearer the real one than the gap without."], "structure": {"cell": {"a": 6.179, "c": 12.318}, "sites": [["Mg", "2a", 0, 0, 0], ["Zn", "2b", 0, 0, 0.5], ["Zn", "4d", 0, 0.5, 0.25], ["Te", "8i", 0.2409, 0.2409, 0.3713]], "relaxed_in": "r²SCAN+rVV10", "starting_structure": "a calculated one from the Alexandria database"}, "values": {"conductivity_W_per_m_K": 13, "conductivity_by_axis_W_per_m_K": {"a": 13, "b": 13, "c": 13}, "isotopically_pure_conductivity_W_per_m_K": 13, "conductivity_in_100_nm_grains_W_per_m_K": 4.2, "conductivity_by_axis_within_one_100_nm_grain_W_per_m_K": {"a": 4.3, "b": 4.3, "c": 3.9}, "frequency_below_which_heat_is_carried_in_100_nm_grains_cm-1": {"50%": 43, "90%": 90}, "percent_of_heat_by_the_lowest_three_branches_in_100_nm_grains": 58, "lattice_thermal_diffusivity_mm2_per_s": 9.6, "isochoric_heat_capacity_MJ_per_m3_K": 1.35, "heat_carriers": {"median_free_path_nm": 400, "median_speed_km_per_s": 2.0, "median_lifetime_ps": 210, "percent_of_heat_capacity_that_carries_half_the_heat": 0.73}, "frequency_below_which_heat_is_carried_cm-1": {"50%": 29, "90%": 66}, "percent_of_heat_by_frequency_cm-1": {"0 to 20": 21, "20 to 30": 33, "30 to 40": 23, "40 to 50": 8, "50 to 60": 4, "60 to 70": 4, "70 to 80": 2, "80 to 90": 2, "over 90": 4}, "percent_of_heat_by_branch": {"1": 30, "2": 30, "3": 24, "4": 1, "5": 2, "6": 2, "7 to 24": 11}, "modes_that_carry_the_most_heat": [{"branch": 3, "at": "q = (1/11, 0, 1/5)", "equivalent_wavevectors": 8, "frequency_cm-1": 28, "speed_km_per_s": 3.7, "lifetime_ps": 330, "percent_of_heat": 6.8}, {"branch": 3, "at": "q = (1/11, 1/11, 0)", "equivalent_wavevectors": 4, "frequency_cm-1": 27, "speed_km_per_s": 3.8, "lifetime_ps": 430, "percent_of_heat": 4.4}, {"branch": 3, "at": "q = (1/11, 0, 0)", "equivalent_wavevectors": 4, "frequency_cm-1": 18, "speed_km_per_s": 3.6, "lifetime_ps": 350, "percent_of_heat": 3.5}, {"branch": 2, "at": "q = (2/11, 1/11, 1/5)", "equivalent_wavevectors": 16, "frequency_cm-1": 23, "speed_km_per_s": 1.8, "lifetime_ps": 300, "percent_of_heat": 2.2}, {"branch": 2, "at": "q = (1/11, 0, 0)", "equivalent_wavevectors": 4, "frequency_cm-1": 11, "speed_km_per_s": 2.2, "lifetime_ps": 550, "percent_of_heat": 2.1}, {"branch": 2, "at": "q = (2/11, 1/11, 2/5)", "equivalent_wavevectors": 16, "frequency_cm-1": 30, "speed_km_per_s": 2.1, "lifetime_ps": 230, "percent_of_heat": 2.1}, {"branch": 3, "at": "q = (0, 0, 1/5)", "equivalent_wavevectors": 2, "frequency_cm-1": 19, "speed_km_per_s": 3.5, "lifetime_ps": 340, "percent_of_heat": 2.0}, {"branch": 3, "at": "q = (1/11, 1/11, 1/5)", "equivalent_wavevectors": 8, "frequency_cm-1": 36, "speed_km_per_s": 3.9, "lifetime_ps": 90, "percent_of_heat": 1.7}], "heat_capacity_weighted_anharmonic_linewidth_percent_of_frequency": 1.0, "cubic_forces_at_classical_thermal_displacements_percent_of_harmonic": 22, "four_phonon_percent_of_heat_carrying_phonons_scattering": 21, "tunnelling_percent_of_conductivity": 1}, "ground_state": {"method": "r²SCAN+rVV10", "program": "dft", "energy_above_hull_meV_per_atom": 14, "magnetic_order": "none"}, "notes_on_the_results": {"notes": ["The conductivity would be 29% higher without four-phonon scattering, and unchanged in the relaxation-time approximation.", "Our own correction for the longest sound waves, which phono3py's mesh samples poorly, gives 12% of the conductivity.", "By the fitted force constants, the lowest optical mode at Γ is 55 cm⁻¹, moving the atoms mostly perpendicular to c, with 61% of its kinetic energy on Te and 34% on Zn (22% on Zn2 and 12% on Zn1); and the lowest mode of the waves that double the cell, at q = (1/2, 1/2, 0), is 39 cm⁻¹, moving the atoms mostly perpendicular to c, with 62% of its kinetic energy on Te and 38% on Zn (38% on Zn2). Under 40 cm⁻¹ the fit can be off by tens of cm⁻¹, and can hide a weak instability.", "A separate calculation of its harmonic spectrum, by frozen waves, found no imaginary mode at its own wavevectors."]}, "run_times": {"this_property": ["Drawing of randomly displaced supercells: 1 s on 4 vCPUs (AMD EPYC).", "r²SCAN+rVV10 single point, 20 runs: from 9 s (24 atoms, 9 k-points) to 93 s (40 atoms, 12 k-points) on 4 vCPUs, summing to 10 min.", "r²SCAN+rVV10 single point, 124 runs: from 6 s (24 atoms, 12 k-points) to 36 s (32 atoms, 12 k-points) on 16 vCPUs, summing to 28 min.", "r²SCAN DFPT permittivity and Born charges with their ground state (8 atoms, 75 k-points, 7×7×7 k-mesh for the density and further k-points of its own for the field's response): 39 s on 16 vCPUs (AMD EPYC).", "phono3py and FourPhonon, phonon Boltzmann transport with three-phonon scattering and randomly sampled four-phonon processes, after a fit of force constants to given forces (8 atoms, 1,210 three-phonon q-points): 2.7 min on 16 vCPUs (AMD EPYC).", "Together these used 8.9 vCPU-hours."]}}